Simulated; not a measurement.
{"formula": "TiV2W2", "space_group": "P2_1/m", "property": "Bader charges", "method": {"name": "r²SCAN, with Bader's analysis of the density", "program": "our DFT code", "known_error": "In our tests on over 100 crystals, our DFT code's and VASP's mean charges of an element differed by 0.01 e in the median, and by about 0.3 e at most, in perchlorates, where our DFT code's match a calculation with all the electrons."}, "notes": ["Sites are numbered by element in the order of the structure's list, and are given only where an element's atoms differ by 0.05 e or more.", "A Bader charge is not an oxidation state: in a salt it's usually smaller, and in an alloy it also counts how the atoms share the space.", "Our own script averages the atoms' charges, and gives any maximum of the density on a bond between two like atoms of a non-metal or metalloid to those atoms.", "Electrons between the atoms, as in an electride, count as an atom's unless the density has a maximum there.", "The values leave out spin–orbit coupling.", "The remaining notes are on the crystal's structure and ground state.", "r²SCAN can give a metal moments that are too large, or that the real one lacks, and can choose the wrong order."], "structure": {"cell": {"a": 5.146, "b": 4.39, "c": 6.782, "beta": 102.55}, "sites": [["Ti", "2e", 0.2438, 0.25, 0.253], ["V", "2e", 0.0571, 0.25, 0.8454], ["V", "2e", 0.8363, 0.25, 0.4514], ["W", "2e", 0.4446, 0.25, 0.651], ["W", "2e", 0.6568, 0.25, 0.0449]], "relaxed_in": "r²SCAN", "starting_structure": "a calculated one from the Alexandria database"}, "values": {"mean_charges_e": {"Ti": 1.13, "V": 0.42, "W": -0.99}, "charges_of_unlike_sites_e": {"W1": -1.05, "W2": -0.93}, "mean_basin_volumes_Å3": {"Ti": 10.2, "V": 12.2, "W": 20.1}}, "ground_state": {"method": "r²SCAN", "program": "our DFT code", "energy_above_hull_meV_per_atom": 51, "magnetic_order": "antiferromagnetic"}, "run_times": {"this_property": ["Our DFT code, r²SCAN single point with Bader charges (20 atoms, 288 k-points, spin-polarised): 2.0 min on 16 vCPUs (AMD EPYC)."]}}